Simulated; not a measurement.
{"formula": "HgCd3Se4", "space_group": "Pmn2_1", "property": "point defect", "of": {"defect": "Hg on Cd's site", "site": ["Cd", "2a", 0, 0.8335, 0.5008]}, "method": {"name": "DD-RSH-CAM supercell at one k-point, with the atoms held where r²SCAN+rVV10 left them after a search in PBEsol, and corrected for its size", "program": "VASP 6.6.1, with our DFT code for the band gap and the permittivities, and pydefect 0.10.1 for the correction"}, "notes": ["Charges from +2 to −2 were calculated, in a supercell of 48 atoms whose images lie 10.3 Å apart. There, at one mean-value k-point, away from Γ, VASP relaxed 18 defect structures with PBEsol, and then, with r²SCAN+rVV10, the best at each charge that the defect held. A relaxation stops, often at its first step in the second functional, once it is predicted to gain under 4 meV more in the first or 8 meV in the second, and that gain is counted. One that runs out of steps may have up to 50 meV left. The size correction (after Kumagai and Oba) uses a static permittivity of 11.6 to 12.4 by axis. Of two sites it is on the one that is lowest at a charge of 0, by 0.00 eV in PBEsol. Its other charges were started only there, and on another site its levels may differ.", "An electron that might trap itself beside it wasn't sought. Only the nearest neighbours are listed, so longer bonds may be left out.", "The remaining notes are on the crystal's structure and ground state.", "Without spin–orbit coupling, a narrow gap in r²SCAN+rVV10 of a compound of Sb, Te, Hg or Tl can be too wide as well as too narrow.", "With spin–orbit coupling a gap in r²SCAN+rVV10 is usually too narrow, so it needn't be nearer the real one than the gap without."], "caution": "Some of these results are doubtful; see the notes after them.", "structure": {"cell": {"a": 8.643, "b": 7.488, "c": 7.061}, "sites": [["Hg", "2a", 0, 0.1661, 0], ["Cd", "2a", 0, 0.8335, 0.5008], ["Cd", "4b", 0.25, 0.6665, 0.0006], ["Se", "2a", 0, 0.1665, 0.6222], ["Se", "2a", 0, 0.8311, 0.1261], ["Se", "4b", 0.2485, 0.6658, 0.626]], "relaxed_in": "r²SCAN+rVV10", "starting_structure": "a calculated one from the Alexandria database"}, "values": {"host_band_gap_eV": 1.56, "stable_charges": [0], "transition_levels": []}, "ground_state": {"method": "r²SCAN+rVV10", "program": "our DFT code", "energy_above_hull_meV_per_atom": 11, "magnetic_order": "none"}, "notes_on_the_results": {"notes": ["VASP then ran DD-RSH-CAM on two of the defect's structures and on the perfect cell, with the atoms held. Those are the states that were stable in r²SCAN or might become so, and the hybrid hasn't tested any other charge. The valence-band top is the perfect cell's highest level, moved by r²SCAN's step from its k-point to the true top, and the gap of 1.6 eV is DD-RSH-CAM's by our DFT code. These values leave out spin–orbit coupling, which narrows the ground state's gap by 0.11 eV. DD-RSH-CAM's share of exact exchange falls from 100% at short range to 14% at long range, which is the inverse of the crystal's electronic permittivity, and is half way between at 0.4 Å.", "The defect is neutral at every Fermi level, with no level found in the gap. No positive state was found to be stable in the gap (though the crossing (+2/0) lies only 0.18 eV inside the valence band). No negative state was found to be stable in the gap.", "Counting from the valence-band top, the study from r²SCAN+rVV10's energies, in HSE06's gap of 1.1 eV, has no level in the gap.", "At a charge of 0, it has 4 Se at 2.66 Å, where Cd had 4 Se at 2.64 Å.", "Another form of this crystal is 1 meV per atom lower, so this one may be unstable to a distortion that this supercell can't hold.", "The remaining notes are on the crystal's structure and ground state.", "The ground state's band edges weren't searched for again with spin–orbit coupling, so its gap with that may be too wide."], "on_the_method": {"known_error": "This sort of defect wasn't checked systematically, but donors' levels deeper than 0.1 eV were 0.4 eV from measured ones on average, and anion vacancies' 0.2 eV."}}, "run_times": {"this_property": ["Our DFT code, r²SCAN DFPT permittivity and Born charges with their ground state (16 atoms, 96 k-points, further k-points of its own for the field's response): 2.7 min on 16 vCPUs (AMD EPYC).", "Our DFT code, RPA@r²SCAN dielectric matrix at one q-point with its ground state (16 atoms, 2 k-points, 1,906 empty bands, 150 eV screening cutoff): 1.9 min on 16 vCPUs (AMD EPYC).", "Our DFT code, DD-RSH-CAM single point (16 atoms, 36 k-points): 2.9 min on 32 vCPUs (AMD EPYC).", "Our DFT code, r²SCAN single point, 2 runs (16 atoms): 14 s (24 k-points) and 29 s (96 k-points) on 4 vCPUs (AMD EPYC).", "Our DFT code, r²SCAN single point with band energies (16 atoms, 54 k-points, bands at 90 k-points): 44 s on 16 vCPUs (AMD EPYC).", "Our DFT code, r²SCAN single point with band energies (16 atoms, 54 k-points, bands at 4 k-points): 20 s on 4 vCPUs (AMD EPYC).", "Our DFT code, HSE06 single point (16 atoms, 36 k-points): 2.6 min on 32 vCPUs (AMD EPYC).", "Our DFT code, r²SCAN single point with band energies (16 atoms, 54 k-points, bands at 4 k-points): 40 s on 4 vCPUs (AMD EPYC).", "Our DFT code, r²SCAN DFPT Γ-point phonons, permittivity and Born charges with their ground state (16 atoms, 96 k-points, further k-points of its own for the field's response): 5.3 min on 16 vCPUs (AMD EPYC).", "pydefect, finite-size charge corrections, 15 runs: 2 to 3 s each on 4 vCPUs (AMD EPYC), summing to 31 s.", "Its runs, timed or not, include those on the perfect crystal, and the semilocal search for the defect's structures."]}}